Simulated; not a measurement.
{"formula": "C18H10Br2N2O4", "space_group": "P2_1/c", "property": "spin–orbit splittings at the band edges", "method": {"name": "r²SCAN with spin–orbit coupling", "program": "dft", "known_error": "In our tests on 11 semiconductors with no atom heavier than tellurium, r²SCAN's split-off energies were typically 5% under the measured ones (in Carrier and Wei, arXiv:cond-mat/0403409), while its gaps are usually too narrow, and its spin splittings have had only one test against measurement (Sakano et al., arXiv:1205.3005)."}, "notes": ["The bands, and so the gap, were made self-consistent with spin–orbit coupling, with no atom moved.", "The crystal has an inversion, which with time reversal keeps every level twofold, so no band's spins are split.", "Coordinates of k are in the reciprocal axes of the conventional cell."], "caution": "The crystal's structure or ground state is in some doubt; see the notes after the results.", "structure": {"cell": {"a": 12.166, "b": 3.802, "c": 17.828, "beta": 113.06}, "sites": [["C", "4e", 0.0106, 0.1537, 0.0761], ["C", "4e", 0.0938, 0.009, 0.9707], ["C", "4e", 0.1091, 0.1802, 0.051], ["C", "4e", 0.2996, 0.524, 0.855], ["C", "4e", 0.3096, 0.6781, 0.7888], ["C", "4e", 0.3999, 0.5098, 0.9302], ["C", "4e", 0.4187, 0.6694, 0.2943], ["C", "4e", 0.4821, 0.1787, 0.1346], ["C", "4e", 0.4881, 0.1574, 0.5648], ["H", "4e", 0.2164, 0.0913, 0.3515], ["H", "4e", 0.2335, 0.6869, 0.7311], ["H", "4e", 0.2561, 0.1685, 0.9825], ["H", "4e", 0.3974, 0.0677, 0.1296], ["H", "4e", 0.4223, 0.5443, 0.2407], ["O", "4e", 0.1829, 0.024, 0.9479], ["O", "4e", 0.2034, 0.1671, 0.5889], ["N", "4e", 0.3906, 0.1433, 0.4953], ["Br", "4e", 0.029, 0.1532, 0.6775]], "relaxed_in": "r²SCAN+rVV10", "starting_structure": "a measured one from the Crystallography Open Database"}, "values": {"r²SCAN_gap_without_the_coupling_eV": 1.32, "r²SCAN_gap_with_the_coupling_eV": 1.31, "valence_top_at": "near k = (0.5, 0.17, 0)", "conduction_bottom_at": "zone-boundary point k = (0.5, 0, 0)", "valence_spin_splitting_meV": 0, "valence_spin_splitting_coefficient_α_eV_Å": 0, "conduction_spin_splitting_meV": 0, "conduction_spin_splitting_coefficient_α_eV_Å": 0}, "ground_state": {"method": "r²SCAN+rVV10", "program": "dft", "energy_above_hull_meV_per_atom": 320, "magnetic_order": "none"}, "notes_on_the_results": {"notes": ["Without the coupling, neither edge is a threefold level that lies clear of the other bands, so no split-off energy is given.", "The remaining notes are on the crystal's structure and ground state.", "The crystal's relaxation began in space group P2_1 with 72 atoms in the primitive cell, and ended within 0.03 Å of the higher symmetry of space group P2_1/c.", "In our tests on crystals of molecules, so narrow a gap in r²SCAN+rVV10 was typically 25 to 40% narrower than HSE06's, which may itself be too narrow."]}, "run_times": {"this_property": ["r²SCAN single point, 2 runs (72 atoms): 19 s (18 k-points) and 22 s (60 k-points) on 16 vCPUs.", "r²SCAN single point with band energies, 2 runs (72 atoms, 18 k-points): 43 s (bands at 29 k-points) and 56 s (bands at 39 k-points) on 16 vCPUs (Intel Xeon).", "r²SCAN+SOC single point with band energies (72 atoms, 18 k-points, with a search for the band edges over many further k-points): 34 s on 16 vCPUs (AMD EPYC).", "Together these used 46 vCPU-minutes."]}}